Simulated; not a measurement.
{"formula": "Cu2InAlSe4", "space_group": "I-4", "property": "Seebeck coefficient against doping and temperature", "of": {"carriers": "holes"}, "method": {"name": "Boltzmann equation at a constant relaxation time, on r²SCAN's bands with spin–orbit coupling", "program": "The DFT code and BoltzTraP2 26.3.1", "known_error": "In our tests on 18 doped crystals with gaps under 1 eV in r²SCAN, it missed 76 measured coefficients by 24 μV/K in the median, and nine in ten by under 100."}, "notes": ["BoltzTraP2 interpolated the bands from 213 k-points that symmetry leaves distinct, and misses further points near the edges by about 2 meV.", "Each mass is that of one parabolic band with as many holes and the same conductivity or Seebeck coefficient. Those are of the holes alone, and count the undoped crystal's own among them.", "The values without an axis are for grains of all orientations side by side.", "While one sign of carrier conducts, the coefficient depends on how the relaxation time changes with energy, and not on its length. The second set of values has scattering in proportion to the density of states, which in doped crystals missed measurements by more, nearly always falling short, and sometimes had the wrong sign.", "Doping only moves the Fermi level in the static crystal's bands, which is crude at 10²¹ per cm³. Phonon drag and polarons are left out, and whether the crystal can be so doped or so heated isn't calculated.", "The remaining notes are on the crystal's structure and ground state.", "r²SCAN puts Cu's and Ag's filled d levels too high, so such a compound's gap is typically 0.6 to 1.1 eV too narrow, and can close."], "caution": "Some of these results are doubtful; see the notes after them.", "values": {"net_doping_per_cm3": [1e+18, 1e+19, 1e+20, 1e+21], "seebeck_coefficient_microvolt_per_K": {"300 K": [592, 396, 216, 88], "600 K": [687, 515, 321, 149], "900 K": [-131, 507, 375, 188]}, "seebeck_coefficient_with_scattering_by_density_of_states_microvolt_per_K": {"300 K": [493, 300, 132, 43], "600 K": [-238, 399, 231, 81], "900 K": [-364, -387, 233, 119]}, "seebeck_coefficient_by_axis_microvolt_per_K": {"a": {"300 K": [594, 398, 217, 89], "600 K": [686, 516, 323, 150], "900 K": [-154, 501, 376, 189]}, "c": {"300 K": [590, 394, 214, 85], "600 K": [688, 512, 318, 147], "900 K": [-83, 516, 373, 188]}}, "conductivity_over_relaxation_time_1e18_per_ohm_m_s": {"300 K": [0.025, 0.25, 2.4, 22], "600 K": [0.023, 0.22, 2.2, 20], "900 K": [0.11, 0.2, 1.9, 18]}, "conductivity_over_relaxation_time_by_axis_1e18_per_ohm_m_s": {"a": {"300 K": [0.023, 0.23, 2.2, 21], "600 K": [0.021, 0.21, 2.1, 19], "900 K": [0.11, 0.19, 1.8, 17]}, "c": {"300 K": [0.028, 0.28, 2.7, 25], "600 K": [0.025, 0.25, 2.4, 22], "900 K": [0.1, 0.22, 2.1, 19]}}, "undoped_seebeck_coefficient_microvolt_per_K": {"600 K": -425, "900 K": -275}, "undoped_seebeck_coefficient_with_scattering_by_density_of_states_microvolt_per_K": {"600 K": -508, "900 K": -316}, "undoped_seebeck_coefficient_by_axis_microvolt_per_K": {"a": {"600 K": -439, "900 K": -286}, "c": {"600 K": -394, "900 K": -252}}, "undoped_conductivity_over_relaxation_time_1e18_per_ohm_m_s": {"600 K": 0.0098, "900 K": 0.15}, "undoped_conductivity_over_relaxation_time_by_axis_1e18_per_ohm_m_s": {"a": {"600 K": 0.01, "900 K": 0.16}, "c": {"600 K": 0.0091, "900 K": 0.14}}, "undoped_carriers_of_each_sign_per_cm3": {"600 K": 4.2e+16, "900 K": 7.8e+17}, "fermi_level_below_the_valence_band_top_eV": {"300 K": [-0.1, -0.04, 0.03, 0.15], "600 K": [-0.28, -0.16, -0.03, 0.12], "900 K": [-0.46, -0.31, -0.12, 0.08]}, "conductivity_mass_in_electron_masses": {"300 K": [1.1, 1.1, 1.2, 1.3], "600 K": [1.3, 1.3, 1.3, 1.4], "900 K": [1.5, 1.5, 1.5, 1.6]}, "seebeck_mass_in_electron_masses": {"300 K": [2.2, 2.2, 2.4, 3.1], "600 K": [2.7, 2.7, 2.8, 3.0], "900 K": [2.9, 2.9, 2.9, 2.9]}, "highest_power_factor_over_relaxation_time_1e10_W_per_m_K2_s": {"300 K": 17, "600 K": 45, "900 K": 62}, "doping_at_that_power_factor_per_cm3": {"300 K": 8e+20, "600 K": 1e+21, "900 K": 1e+21}, "seebeck_coefficient_at_that_power_factor_microvolt_per_K": {"300 K": 98, "600 K": 149, "900 K": 188}, "with_a_coefficient_of_at_least_100_microvolt_per_K": {"highest_power_factor_over_relaxation_time_1e10_W_per_m_K2_s": {"300 K": 17}, "doping_at_that_power_factor_per_cm3": {"300 K": 8e+20}, "seebeck_coefficient_at_that_power_factor_microvolt_per_K": {"300 K": 100}}, "gap_of_these_bands_eV": 0.66}, "structure": {"cell": {"a": 5.697, "c": 11.364}, "sites": [["Cu", "2a", 0, 0, 0], ["Cu", "2c", 0, 0.5, 0.25], ["In", "2b", 0, 0, 0.5], ["Al", "2d", 0, 0.5, 0.75], ["Se", "8g", 0.2337, 0.2368, 0.8681]], "relaxed_in": "r²SCAN", "starting_structure": "a calculated one from the Materials Project"}, "ground_state": {"method": "r²SCAN", "program": "dft", "energy_above_hull_meV_per_atom": 4, "magnetic_order": "none"}, "notes_on_the_results": {"notes": ["The undoped crystal's own electrons and holes change the coefficient by 10 μV/K or more up to 10¹⁸ per cm³ at 600 K and up to 10¹⁹ at 900 K, and the second set's often at heavier doping and lower temperature too. Those values, of which some even have their sign reversed, hang on the gap, and on giving electrons and holes the same relaxation time. r²SCAN usually makes a gap too narrow. HSE06 gives these bands a gap of 1.42 eV.", "The bands have a gap of 0.66 eV, against a gap of 0.69 eV without spin–orbit coupling.", "Within 0.3 eV of their top, the valence bands have maxima at Γ (one valley, shared by 2 bands) and at Γ (one valley, 0.12 eV lower).", "The undoped values hang on the gap, and the coefficient above all on the assumption that electrons and holes have the same relaxation time. At 600 K they hold only for a perfect crystal, since a real one's defects can outnumber so few carriers. At 300 K the gap is too wide for the sums to give them.", "The highest power factor is sought among the dopings of 10¹⁷ to 10²¹ per cm³ that give the coefficient the carriers' own sign, and leave the Fermi level within 0.5 eV of the gap. At 600 and 900 K it is still rising at one of those limits. At 300 K its coefficient is under 100 μV/K in size, so the carriers' own conduction of heat would leave a poor thermoelectric."]}, "run_times": {"this_property": ["r²SCAN+SOC single point with band energies, 4 runs (8 atoms, 5×5×5 k-mesh): from 21 s (bands at 21 k-points) to 38 s (bands at 111 k-points) on 16 vCPUs (AMD EPYC), summing to 1.8 min.", "BoltzTraP2, band interpolation and Boltzmann transport (8 atoms, 14 bands, 213 irreducible k-points): 14 s on 4 vCPUs (AMD EPYC).", "BoltzTraP2, band interpolation and search for valleys (8 atoms, 14 bands, 213 irreducible k-points): 11 s on 4 vCPUs (AMD EPYC).", "Together these used 31 vCPU-minutes."]}}